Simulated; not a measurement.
{"formula": "Li4NCl", "space_group": "R-3m", "property": "infrared spectrum", "method": {"name": "r²SCAN, from the harmonic vibrations at Γ and the Born charges", "program": "dft", "known_error": "In our tests of r²SCAN on 200 measured infrared and Raman lines of 41 crystals, half of the frequencies were within 1.6% and nine in ten within 7%, soft ones worst, but no intensity was compared with a measurement."}, "notes": ["By symmetry, the optical modes are 2A1g + 2Eg, seen in Raman spectra alone; and 3A2u + 3Eu, seen in infrared spectra alone.", "Only a few kinds of bond are examined in naming a mode's motion, so it may also stretch others.", "The lines are at their harmonic, transverse frequencies. Stability away from Γ wasn't calculated. Intensities are areas, averaged over directions and for a mole of the formula as it's written. A relative one has the largest as 100, and is null where symmetry forbids the line. Brackets give the direction of the field that is absorbed. Only the main shares of the kinetic energy are given.", "The remaining notes are on the crystal's structure and ground state.", "The gap in r²SCAN is typically 20 to 30% too narrow, by our tests."], "values": {"infrared_active_lines": 6, "strongest_line_cm-1": 412, "its_intensity_km_per_mol": 1093, "total_intensity_km_per_mol": 2670, "highest_polar_longitudinal_frequency_cm-1": 709, "lines": [{"frequency_cm-1": 138, "symmetry": "Eu (⊥ c)", "relative_intensity": 3, "raman_active": false, "kinetic_energy": "Cl 52%, Li 25%, N 23%"}, {"frequency_cm-1": 172, "symmetry": "A2u (∥ c)", "relative_intensity": 11, "raman_active": false, "kinetic_energy": "Cl 53%, Li 36%"}, {"frequency_cm-1": 226, "symmetry": "A1g", "relative_intensity": null, "raman_active": true, "kinetic_energy": "Li 100%"}, {"frequency_cm-1": 271, "symmetry": "Eg", "relative_intensity": null, "raman_active": true, "kinetic_energy": "Li 100%"}, {"frequency_cm-1": 293, "symmetry": "Eu (⊥ c)", "relative_intensity": 78, "raman_active": false, "kinetic_energy": "Li 82%, N 15%"}, {"frequency_cm-1": 412, "symmetry": "Eu (⊥ c)", "relative_intensity": 100, "raman_active": false, "kinetic_energy": "Li 57%, N 43%", "motion": "stretches Li–N"}, {"frequency_cm-1": 482, "symmetry": "A2u (∥ c)", "relative_intensity": 0, "raman_active": false, "kinetic_energy": "Li 93%"}, {"frequency_cm-1": 575, "symmetry": "A1g", "relative_intensity": null, "raman_active": true, "kinetic_energy": "Li 100%", "motion": "stretches Li–N"}, {"frequency_cm-1": 593, "symmetry": "Eg", "relative_intensity": null, "raman_active": true, "kinetic_energy": "Li 100%", "motion": "stretches Li–N"}, {"frequency_cm-1": 626, "symmetry": "A2u (∥ c)", "relative_intensity": 52, "raman_active": false, "kinetic_energy": "N 64%, Li 36%", "motion": "stretches Li–N"}]}, "structure": {"cell": {"a": 3.625, "c": 19.713}, "sites": [["Li", "6c", 0, 0, 0.0966], ["Li", "6c", 0, 0, 0.3443], ["N", "3a", 0, 0, 0], ["Cl", "3b", 0, 0, 0.5]], "relaxed_in": "r²SCAN", "starting_structure": "a calculated one from the Materials Project"}, "ground_state": {"method": "r²SCAN", "program": "dft", "energy_above_hull_meV_per_atom": 0, "magnetic_order": "none"}, "notes_on_the_results": {"notes": ["The Born charges, as means over directions and each element's atoms, are 0.89 for Li, −2.31 for N and −1.25 for Cl. A line's dipole needn't follow from the mean Born charges, since their principal values run from 0.51 to 1.11 for Li and from −2.58 to −1.77 for N."]}, "run_times": {"this_property": ["r²SCAN DFPT Γ-point phonons, permittivity and Born charges with their ground state (6 atoms, 242 k-points, further k-points of its own for the field's response): 13 s on 4 vCPUs (Intel Xeon 6975P-C)."]}}